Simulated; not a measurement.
{"formula": "CsGdTeSe", "space_group": "P6_3mc", "property": "Bader charges", "method": {"name": "r²SCAN+rVV10, with Bader's analysis of the density", "program": "our DFT code", "known_error": "In our tests on over 100 crystals, our DFT code's and VASP's mean charges of an element differed by 0.01 e in the median, and by about 0.3 e at most, in perchlorates, where our DFT code's match a calculation with all the electrons."}, "notes": ["A Bader charge is not an oxidation state: in a salt it's usually smaller, and in an alloy it also counts how the atoms share the space.", "Our own script averages the atoms' charges, and gives any maximum of the density on a bond between two like atoms of a non-metal or metalloid to those atoms.", "The values leave out spin–orbit coupling.", "The remaining notes are on the crystal's structure and ground state.", "The gap in r²SCAN+rVV10 is typically 20 to 30% too narrow, by our tests.", "With spin–orbit coupling a gap in r²SCAN+rVV10 is usually too narrow, so it needn't be nearer the real one than the gap without.", "r²SCAN+rVV10 can choose the wrong magnetic order, or give one to a crystal that really has none."], "values": {"mean_charges_e": {"Cs": 0.76, "Gd": 1.82, "Te": -1.24, "Se": -1.34}, "mean_basin_volumes_Å3": {"Cs": 38.7, "Gd": 18.5, "Te": 46.7, "Se": 39.4}}, "structure": {"cell": {"a": 4.385, "c": 17.203}, "sites": [["Cs", "2b", "1/3", "2/3", 0], ["Gd", "2a", 0, 0, 0.2359], ["Te", "2b", "1/3", "2/3", 0.3404], ["Se", "2b", "1/3", "2/3", 0.6496]], "relaxed_in": "r²SCAN+rVV10", "starting_structure": "a calculated one from the Open Quantum Materials Database"}, "ground_state": {"method": "r²SCAN+rVV10", "program": "our DFT code", "energy_above_hull_meV_per_atom": 13, "magnetic_order": "antiferromagnetic"}, "run_times": {"this_property": ["Our DFT code, r²SCAN+rVV10 single point with Bader charges (16 atoms, 150 k-points, spin-polarised): 2.3 min on 16 vCPUs (Intel Xeon)."]}}